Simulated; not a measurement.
{"formula": "CsRb2F3", "space_group": "Immm", "property": "orbital make-up of the electronic states", "method": {"name": "r²SCAN, with Löwdin's projections of the states", "program": "our DFT code", "known_error": "In our tests on 61 crystals, our DFT code and VASP agreed within 0.05 eV on a centre and 1 point on a share nine times in ten, but another choice of orbitals often changes a share by 10 to 60% of itself, and typically moves a centre by 0.1 eV, or by 0.3 for an early metal's d and 0.7 for a metal's p."}, "notes": ["Our DFT code projects the states on free atoms' orbitals, made orthogonal by Löwdin's method, and our own script averages over energy, so counts and shares are approximate.", "A shell's centre is the mean energy of the middle 80% of its filled states, over all its element's atoms, and its marks are the means around their 10% and 90% points. Its count includes its share of the bonds, so a formally empty shell has one too.", "What a shell has below the lowest energy that is counted, as in the 2s bands of N, O and F, is left out, so its count can be short.", "Energies are from the valence-band top, and states are counted down to −12 eV, or −17 for Cs 5p and Rb 4p. A shell may have gaps between its marks, so its centre is a mean and needn't be a level. Weight in a distant band can pull a mark far out, and the centre too.", "The shares of the highest filled and the lowest empty state are means over any states that are degenerate with them. Those within 0.3 eV can differ, since a flatter band nearby can outweigh that state.", "The empty d shell of Cs isn't projected on, so the other atoms' shares take in part of that weight.", "These states are calculated without spin–orbit coupling, which would split Cs 5p and Rb 4p.", "The remaining notes are on the crystal's structure and ground state.", "The gap of a halide in r²SCAN is typically 25 to 35% too narrow, by our tests."], "caution": "Some of these results are doubtful; see the notes after them.", "values": {"filled_shells": {"Cs 5p": {"electrons_per_atom": 5.9, "centre_eV": -5.28, "lower_mark_eV": -5.6, "upper_mark_eV": -4.4}, "Rb 4p": {"electrons_per_atom": 6.0, "centre_eV": -7.73, "lower_mark_eV": -7.9, "upper_mark_eV": -7.6}, "F 2p": {"electrons_per_atom": 5.8, "centre_eV": -0.53, "lower_mark_eV": -0.8, "upper_mark_eV": -0.2}}, "shares_within_0.3_eV_of_the_valence_band_top_percent": {"F 2p": 93, "the rest": 7}, "shares_within_0.3_eV_of_the_conduction_band_bottom_percent": {"F 2p": 1, "the rest": 99}, "shares_of_the_highest_filled_state_percent": {"F 2p": 90, "the rest": 10}, "shares_of_the_lowest_empty_state_percent": {"the rest": 100}}, "structure": {"cell": {"a": 4.069, "b": 5.78, "c": 12.237}, "sites": [["Cs", "2a", 0, 0, 0], ["Rb", "4i", 0, 0, 0.3336], ["F", "2d", 0.5, 0, 0.5], ["F", "4j", 0.5, 0, 0.1779]], "relaxed_in": "r²SCAN", "starting_structure": "a calculated one from the Alexandria database"}, "ground_state": {"method": "r²SCAN", "program": "our DFT code", "energy_above_hull_meV_per_atom": 8, "magnetic_order": "none"}, "notes_on_the_results": {"notes": ["The highest energy at which Cs 5p holds most of the states is −4.87 eV, and the next band begins 3.90 eV above that. The highest energy at which Rb 4p holds most of the states is −7.47 eV, and the next band begins 1.70 eV above that.", "The rest of the states lies in shells that aren't named, such as most elements' outer s, or in no orbital, as between the atoms. At the conduction-band bottom it is so large that the named shells are a poor description. Most metals' empty p shells aren't projected on, so their neighbours' counts and shares take in part of that weight."]}, "run_times": {"this_property": ["Our DFT code, r²SCAN single point with density of states (6 atoms, 7×7×7 k-mesh, 14×14×14 k-mesh for the density of states): 18 s on 16 vCPUs (Intel Xeon)."]}}